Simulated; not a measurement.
{"formula": "ScPdGa2", "space_group": "Cmcm", "property": "surface energy and work function", "of": {"face": "(0 0 1)", "termination": "Ga, with ScPd at 1.29 Å beneath it as cut"}, "method": {"name": "r²SCAN on a slab", "program": "dft", "known_error": "In our r²SCAN tests, work functions were 0.2 eV too low on average and up to 0.7 (37 faces of 16 crystals), and five elements' mean surface energies within 21% of measurement; compounds' are untested."}, "notes": ["The surface stress is rough: in our test on one face of a metal, it went from 0.8 to 1.9 N/m with the mesh and the thickness.", "The cut breaks 19.2 Sc–Ga (2.90 Å), 9.6 Pd–Ga (2.56 Å), 4.8 Ga–Ga (2.58 Å) and 4.8 Sc–Sc (3.62 Å) bonds per nm², for the two new faces together.", "The slab is bare and stoichiometric. A learned potential (PET-OMat) chose its cut and starting positions, from which r²SCAN relaxed it. A reconstruction may have been missed, and no other thickness was tried."], "structure": {"cell": {"a": 4.252, "b": 9.793, "c": 6.449}, "sites": [["Sc", "4c", 0, 0.0842, 0.25], ["Pd", "4c", 0, 0.7982, 0.25], ["Ga", "8f", 0, 0.3725, 0.0496]], "relaxed_in": "r²SCAN", "starting_structure": "a calculated one from the Alexandria database", "slab": {"atoms": 16, "thickness_A": 12.9, "surface_cell": {"a": 4.25, "b": 5.34, "gamma": 66.5}}}, "values": {"surface_energy_J_per_m2": 1.59, "work_function_eV": 4.17, "tensile_surface_stress_averaged_over_directions_N_per_m": 1.5, "outer_atoms_move_out_from_slab_middle_A": {"Ga": -0.24}}, "ground_state": {"method": "r²SCAN", "program": "dft", "energy_above_hull_meV_per_atom": 0, "magnetic_order": "none"}, "run_times": {"this_property": ["The learned potential PET-OMat, first guess at the structure, which DFT may not use (8 atoms): 8 s on 4 vCPUs (AMD EPYC).", "The learned potential PET-OMat, screening and relaxations of candidate slabs, 3 runs (at most 112 atoms): from 33 s (1 face) to 2.0 min (13 faces) on 16 vCPUs, summing to 3.2 min.", "r²SCAN relaxation in a fixed cell, 4 runs (cell with vacuum): from 15 s (24 atoms, 54 k-points, 4 steps) to 48 s (16 atoms, 81 k-points, 5 steps) on 16 vCPUs, summing to 1.9 min.", "r²SCAN single point, 7 runs: from 8 s (8 atoms, 1,859 k-points) to 29 s (24 atoms, 117 k-points, cell with vacuum) on 16 vCPUs (AMD EPYC), summing to 2.2 min.", "Together these used 2.0 vCPU-hours.", "These runs were for 4 cuts of its faces together."]}}